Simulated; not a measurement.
{"formula": "LiCa3OsO6", "space_group": "R-3c", "property": "relaxed structure and ground state", "method": {"name": "revPBE+D3", "program": "dft", "in_general": "The crystal is relaxed with density functional theory in a plane-wave PAW code, using revPBE+D3, with spin. That is revPBE, a GGA functional, with the D3(BJ) correction for dispersion forces. DFT starts from a learned potential's guess (PET-MAD or PET-OMat) where that lies near the starting structure, and from the starting structure too where the guess goes far. A few collinear magnetic orders are tried wherever a moment survives, and the relaxation keeps the starting symmetry unless such an order lowers it. All this is at 0 K, for perfectly ordered crystals, without zero-point energy, spin–orbit coupling or a Hubbard U."}, "structure": {"cell": {"a": 9.236, "c": 10.698}, "sites": [["Li", "6a", 0, 0, 0.25], ["Ca", "18e", 0.3568, 0, 0.25], ["Os", "6b", 0, 0, 0], ["O", "36f", 0.0278, 0.1849, 0.392]], "relaxed_in": "revPBE+D3", "starting_structure": "a measured one from the Crystallography Open Database", "before_relaxation": {"space_group": "R-3c", "cell": {"a": 9.274, "c": 10.78}, "sites": [["Li", "6a", 0, 0, 0.25], ["Ca", "18e", 0.3543, 0, 0.25], ["Os", "6b", 0, 0, 0], ["O", "36f", 0.0277, 0.1835, 0.3943]]}}, "values": {"volume_Å3_per_atom": 11.97, "density_g_per_cm3": 5.21, "formation_energy_eV_per_atom": -2.315, "band_gap_eV": 0.87, "least_direct_gap_eV": 0.87, "magnetic_order": "antiferromagnetic", "net_spin_moment_μB_per_formula_unit": 0.0, "largest_atomic_spin_moment_μB": 1.22}, "measured": ["Measured at 290 K: a = 9.274 Å and c = 10.780 Å (Shi et al., Journal of the American Chemical Society, 2010; COD 4102563). The relaxed volume is 1.6% smaller. In the measured cell, the relaxed fractional coordinates put every atom within 0.03 Å of its measured place."], "notes_on_the_results": {"notes": ["Relaxed LiCa₃OsO₆: space group R-3c, 22 atoms in the primitive cell, 11.97 Å³ per atom, 5.21 g/cm³", "Neighbours: Li has 6 O at 2.20 Å [distorted LiO₆ trigonal prism]. Ca has 8 O (2 at 2.30, 4 at 2.47 and 2 at 2.71 Å). Os has 6 O at 1.97 Å [OsO₆ octahedron]. O has 1 Os at 1.97 Å, 1 Li at 2.20 Å and 4 Ca (1 at 2.30, 2 at 2.47 and 1 at 2.71 Å). The shortest Li–Os distance is 2.67 Å, Ca–Os 3.11 Å, Li–Ca 3.30 Å and Ca–Ca 3.47 Å.", "Formation energy: −2.315 eV per atom, from bcc Li (space group Im-3m), fcc Ca (space group Fm-3m), hcp Os (space group P6_3/mmc) and O₂ molecules.", "Magnetism: antiferromagnetic, with no net moment. Spins are opposed in all of the Os–Os pairs at 5.35 Å and in all at 5.62 Å. The spins form alternating (101) layers, 3.2 Å apart. The moments within atomic spheres, whose radii are about 0.4 of each atom's shortest bond and so grow with it, are Os ±1.22, O ±0.11 μB.", "This is the lowest state found from seven collinear starts. On the structure relaxed from parallel spins, rougher runs with fewer k-points give the states these energies in meV per Os, by the share of Os–Os pairs that are opposed: this order (all at 5.36 Å, all at 5.63 Å and none at 6.42 Å), −79; all at 5.36 Å, 1/3 at 5.63 Å and 2/3 at 6.42 Å, −57; half at 5.36 Å, half at 5.63 Å and all at 6.42 Å, −51; half at 5.36 Å, half at 5.63 Å and 1/3 at 6.42 Å, −45; parallel, 0. With each relaxed and with the full k-points, this state lies 80 meV per Os below parallel spins. The list leaves out further states, from −35 up.", "Band gap (revPBE+D3): 0.87 eV, direct, at the zone-boundary point k = (0.5, 0, 0.5). Here k is in the reciprocal axes of the conventional cell."]}, "run_times": {"this_calculation": ["The learned potential PET-MAD, first guess at the structure, which DFT may not use (22 atoms): 15 s on 4 vCPUs (Intel Xeon).", "revPBE+D3 single point, 8 runs: from 9 s (22 atoms, 54 k-points, light settings) to 41 s (22 atoms, 160 k-points, spin-polarised) on 4 vCPUs (Intel Xeon), summing to 3.0 min.", "revPBE+D3 single point, 4 runs (spin-polarised): from 7 s (22 atoms, 175 k-points) to 40 s (44 atoms, 32 k-points, light settings) on 16 vCPUs, summing to 76 s.", "revPBE+D3 relaxation, 2 runs (22 atoms, 108 k-points, spin-polarised, 5 steps): 13 to 34 s each on 16 vCPUs (Intel Xeon).", "revPBE+D3 single point with band energies, 3 runs (22 atoms, 175 k-points, spin-polarised): from 15 s (bands at 101 k-points) to 31 s (bands at 72 k-points) on 16 vCPUs, summing to 61 s.", "s-dftd3, D3 dispersion energies at several volumes (22 atoms): 2 s on 4 vCPUs (AMD EPYC).", "Together these used 62 vCPU-minutes."]}}